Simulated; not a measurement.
{"formula": "ZrNi3As2", "space_group": "C2/m", "property": "plasma frequency and Fermi velocity", "method": {"name": "r²SCAN", "program": "The DFT code and BoltzTraP2 26.3.1", "known_error": "In our tests on 28 metals, its plasma frequencies missed the measured ones by 13% in the median and were mostly too high, most of all in the magnets Fe and FeSn, at 1.7 and 2.6 times the measured."}, "notes": ["BoltzTraP2 interpolated the bands from 1828 irreducible k-points. The sums over the Fermi surface are at 300 K, without spin–orbit coupling. The plasma frequency is Drude's, unscreened. All electrons are taken to have one mean free path λ, which isn't calculated. Correlations that make electrons heavier are left out."], "values": {"plasma_frequency_eV": 2.41, "rms_fermi_velocity_1e5_m_per_s": 2.51, "resistivity_times_mean_free_path_1e-16_ohm_m2": 22.5, "lowest_plasma_frequency_eV": 2.09, "highest_plasma_frequency_eV": 2.59, "resistivity_times_mean_free_path_along_best_axis_1e-16_ohm_m2": 20.6, "resistivity_times_mean_free_path_along_worst_axis_1e-16_ohm_m2": 27.4}, "structure": {"cell": {"a": 15.099, "b": 3.726, "c": 9.222, "beta": 105.67}, "sites": [["Zr", "2a", 0, 0, 0], ["Zr", "4i", 0.1527, 0, 0.6992], ["Ni", "2d", 0, 0.5, 0.5], ["Ni", "4i", 0.0392, 0, 0.3403], ["Ni", "4i", 0.2139, 0, 0.389], ["Ni", "4i", 0.3214, 0, 0.0303], ["Ni", "4i", 0.3768, 0, 0.7942], ["As", "4i", 0.197, 0, 0.1331], ["As", "4i", 0.3585, 0, 0.5374], ["As", "4i", 0.4621, 0, 0.2074]], "relaxed_in": "r²SCAN", "starting_structure": "a calculated one from the Alexandria database"}, "ground_state": {"method": "r²SCAN", "program": "dft", "energy_above_hull_meV_per_atom": 28, "magnetic_order": "none"}, "notes_on_the_results": {"notes": ["The plasma frequency is 2.59 eV at 19° from [101], 2.52 along b and 2.09 at 9° from [10−1], with a root mean square of 2.41. On their own k-mesh, these sums have 0.49 states per eV and atom at the Fermi level.", "The resistivity times λ is 20.6 × 10⁻¹⁶ Ω m² along b, 20.7 at 15° from [101] and 27.4 at 13° from [10−1], with a harmonic mean of 22.5."]}, "run_times": {"this_property": ["r²SCAN single point with band energies, 9 runs (18 atoms, 192 k-points): from 18 s (bands at 104 k-points) to 86 s (bands at 636 k-points) on 16 vCPUs, summing to 5.5 min.", "BoltzTraP2, band interpolation and Boltzmann transport, 4 runs (18 atoms, 8 bands): from 2 s (104 irreducible k-points) to 13 s (1,828 irreducible k-points) on 4 vCPUs (Intel Xeon), summing to 21 s.", "Together these used 90 vCPU-minutes."]}}